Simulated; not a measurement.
{"formula": "LaNi4Si", "space_group": "Cmmm", "property": "orbital make-up of the electronic states", "method": {"name": "r²SCAN, with Löwdin's projections of the states", "program": "our DFT code", "known_error": "In our tests on 61 crystals, our DFT code and VASP agreed within 0.05 eV on a centre and 1 point on a share nine times in ten, but another choice of orbitals often changes a share by 10 to 60% of itself, and typically moves a centre by 0.1 eV, or by 0.3 for an early metal's d and 0.7 for a metal's p."}, "notes": ["Our DFT code projects the states on free atoms' orbitals, made orthogonal by Löwdin's method, and our own script averages over energy, so counts and shares are approximate.", "A shell's centre is the mean energy of the middle 80% of its filled states, over all its element's atoms, and its marks are the means around their 10% and 90% points. Its count includes its share of the bonds, so a formally empty shell has one too.", "Energies are from the Fermi level, and states are counted down to −12 eV, or −17 for La 5d and Si 3p. A shell may have gaps between its marks, so its centre is a mean and needn't be a level. Weight in a distant band can pull a mark far out, and the centre too.", "Densities of states are of both spins, and are converged to about 5%, except beside narrow peaks and in dips. Those at the Fermi level are averaged over about 0.1 eV, so beside a steep edge they take in its tail.", "The rest of the states lies in shells that aren't named, such as most elements' outer s, or in no orbital, as between the atoms. Most metals' empty p shells aren't projected on, so their neighbours' counts and shares take in part of that weight.", "The d shell of La is wide enough to take in part of the neighbours' states, so its weight in the filled states and at the Fermi level can be too high.", "The f shell of La is empty in the free atom, so its count is mixed in from other states, and its weight in the filled states and at the Fermi level depends much on the projection."], "values": {"filled_shells": {"La 5d": {"electrons_per_atom": 2.5, "centre_eV": -3.03, "lower_mark_eV": -6.6, "upper_mark_eV": -0.8}, "La 4f": {"electrons_per_atom": 0.3, "centre_eV": -2.03, "lower_mark_eV": -4.1, "upper_mark_eV": -0.6}, "Ni 3d": {"electrons_per_atom": 8.9, "centre_eV": -2.01, "lower_mark_eV": -3.5, "upper_mark_eV": -0.9}, "Si 3p": {"electrons_per_atom": 3.2, "centre_eV": -4.17, "lower_mark_eV": -6.3, "upper_mark_eV": -1.2}}, "states_at_the_fermi_level_per_eV_per_atom": 0.64, "mean_states_per_eV_per_atom_in_ranges_from_the_fermi_level": {"−1.5 to 0 eV": 1.61, "−0.3 to 0 eV": 0.51, "0 to 0.3 eV": 0.6, "0 to 1.5 eV": 0.58}, "shares_at_the_fermi_level_percent": {"Ni 3d": 58, "La 5d": 13, "Si 3p": 10, "La 4f": 1, "the rest": 17}, "states_at_the_fermi_level_per_eV_per_atom_of_its_element": {"La 5d": 0.51, "La 4f": 0.056, "Ni 3d": 0.56, "Si 3p": 0.4}}, "structure": {"cell": {"a": 5.214, "b": 8.218, "c": 3.957}, "sites": [["La", "2a", 0, 0, 0], ["Ni", "4f", 0.25, 0.25, 0.5], ["Ni", "4i", 0, 0.342, 0], ["Si", "2c", 0.5, 0, 0.5]], "relaxed_in": "r²SCAN", "starting_structure": "a calculated one from the Materials Project"}, "ground_state": {"method": "r²SCAN", "program": "our DFT code", "energy_above_hull_meV_per_atom": 0, "magnetic_order": "none"}, "notes_on_the_results": {"notes": ["Within 1.5 eV of the Fermi level the density of states, per eV and atom and averaged over about 0.1 eV, is highest (3.13) at −1.20 eV. Within 1.5 eV of the Fermi level it is lowest (0.40) at −0.30 eV."]}, "run_times": {"this_property": ["Our DFT code, r²SCAN single point with density of states (6 atoms, 576 k-points, 3,825-point k-mesh for the density of states): 13 s on 16 vCPUs (AMD EPYC)."]}}